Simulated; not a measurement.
{"formula": "VRuAs", "space_group": "P-62m", "property": "orbital make-up of the electronic states", "method": {"name": "r²SCAN, with Löwdin's projections of the states", "program": "our DFT code", "known_error": "In our tests on 61 crystals, our DFT code and VASP agreed within 0.05 eV on a centre and 1 point on a share nine times in ten, but another choice of orbitals often changes a share by 10 to 60% of itself, and typically moves a centre by 0.1 eV, or by 0.3 for an early metal's d and 0.7 for a metal's p."}, "notes": ["Our DFT code projects the states on free atoms' orbitals, made orthogonal by Löwdin's method, and our own script averages over energy, so counts and shares are approximate.", "A shell's centre is the mean energy of the middle 80% of its filled states, over all its element's atoms, and its marks are the means around their 10% and 90% points. Its count includes its share of the bonds, so a formally empty shell has one too.", "Energies are from the Fermi level, and states are counted down to −12 eV, or −17 for V 3d, As 4s and As 4p. A shell may have gaps between its marks, so its centre is a mean and needn't be a level. Weight in a distant band can pull a mark far out, and the centre too.", "Densities of states are of both spins, and are converged to about 5%, except beside narrow peaks and in dips. Those at the Fermi level are averaged over about 0.1 eV, so beside a steep edge they take in its tail.", "The rest of the states lies in shells that aren't named, such as most elements' outer s, or in no orbital, as between the atoms. Most metals' empty p shells aren't projected on, so their neighbours' counts and shares take in part of that weight.", "The remaining notes are on the crystal's structure and ground state.", "A non-collinear magnetic order, of which none was calculated, may be lower.", "r²SCAN can give a metal moments that are too large, or that the real one lacks, and can choose the wrong order.", "r²SCAN's large moments on V made several metals' volumes over 5% too large in our tests."], "caution": "The crystal's structure or ground state is in some doubt; see the notes after the results.", "structure": {"cell": {"a": 6.341, "c": 3.779}, "sites": [["V", "3f", 0.4114, 0, 0], ["Ru", "3g", 0.7491, 0, 0.5], ["As", "1a", 0, 0, 0], ["As", "2d", "1/3", "2/3", 0.5]], "relaxed_in": "r²SCAN", "starting_structure": "a calculated one from the Open Quantum Materials Database"}, "values": {"filled_shells": {"V 3d": {"electrons_per_atom": 3.9, "centre_eV": -1.71, "lower_mark_eV": -4.8, "upper_mark_eV": -0.4}, "Ru 4d": {"electrons_per_atom": 7.3, "centre_eV": -2.77, "lower_mark_eV": -5.6, "upper_mark_eV": -0.9}, "As 4s": {"electrons_per_atom": 1.5, "centre_eV": -12.6, "lower_mark_eV": -13.3, "upper_mark_eV": -9.2}, "As 4p": {"electrons_per_atom": 3.6, "centre_eV": -4.96, "lower_mark_eV": -6.7, "upper_mark_eV": -2.0}}, "states_at_the_fermi_level_per_eV_per_atom": 0.55, "mean_states_per_eV_per_atom_in_ranges_from_the_fermi_level": {"−1.5 to 0 eV": 0.93, "−0.3 to 0 eV": 0.39, "0 to 0.3 eV": 0.62, "0 to 1.5 eV": 0.72}, "shares_at_the_fermi_level_percent": {"V 3d": 58, "Ru 4d": 31, "As 4p": 6, "As 4s": 1, "the rest": 4}, "states_at_the_fermi_level_per_eV_per_atom_of_its_element": {"V 3d": 0.96, "Ru 4d": 0.52, "As 4s": 0.013, "As 4p": 0.092}}, "ground_state": {"method": "r²SCAN", "program": "our DFT code", "energy_above_hull_meV_per_atom": 30, "magnetic_order": "antiferromagnetic"}, "notes_on_the_results": {"notes": ["Within 1.5 eV of the Fermi level the density of states, per eV and atom and averaged over about 0.1 eV, is highest (1.29) at −0.70 eV. Within 1.5 eV of the Fermi level it is lowest (0.36) at −0.20 eV.", "The remaining notes are on the crystal's structure and ground state.", "The crystal lies 30 meV per atom above another structure of this formula, one from OQMD in space group F-43m.", "In its magnetic order, a distortion strains the crystal by up to 0.4% and shifts atoms by up to 0.03 Å, which is averaged out in the structure that is given."]}, "run_times": {"this_property": ["Our DFT code, r²SCAN single point with density of states (18 atoms, 216 k-points, 1,122-point k-mesh for the density of states, spin-polarised): 8.0 min on 16 vCPUs (Intel Xeon)."]}}